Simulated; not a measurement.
{"property": "hyperfine couplings of a paramagnetic defect, as ESR and ENDOR would see them", "host": "quartz-type GeO₂", "formula": "GeO2", "defect": "Y on a site of Ge next to Y on a site of Ge", "symbol": "Y_Ge–Y_Ge", "charge": -1, "spin_S": "1/2", "method": "Every coupling is calculated by DFT, and not measured, in the plane-wave PAW program VASP 6.6.1 (a patched build), with the tensors as in Szász, Hornos, Marsman and Gali (Phys. Rev. B 88, 075202). Each is under its method's name: the screened hybrid HSE06; DD-PBE0, an unscreened hybrid with a share of 1/ε∞ = 0.339 of exact exchange (with ε∞ from r²SCAN in our DFT code); the meta-GGA r²SCAN; or the GGA PBEsol. With less exact exchange a trapped carrier tends to spread further. The cell has 126 sites, on r²SCAN's lattice from our DFT code, with the Γ point alone, a cutoff of 400 eV and the PAW files Ge_d_GW, O and Y_sv. The starting structure and the spin came from an earlier search over sites, shapes and spins, in r²SCAN and HSE06 in our DFT code. HSE06 relaxed it at that spin, aiming at forces under 0.05 eV/Å. Each method was then made self-consistent at that one structure and spin, from HSE06's orbitals. The contact term includes VASP's perturbative term for the core's polarisation at O, which VASP finds with a GGA's potential in every method. It leaves out the frozen core's polarisation at Ge and Y. The calculation is scalar-relativistic, with no spin–orbit coupling, and so has no g shift and no orbital term. It has no vibrations either. Nuclear spins, moments and abundances are from EasySpin's table, after Stone (IAEA INDC(NDS)-0658 and 0650).", "lab_check": "For nuclei other than transition-metal guests' own, the method passed its check against 73 measured couplings of 45 centres: HSE06's median error in a coupling's size was 7%, with 65 within 30%. DD-PBE0's was 7%, r²SCAN's 10% and PBEsol's 19%. HSE06's median error in 16 measured quadrupole couplings' sizes was 8%, and 58 of 71 centres had the point group of their source's model. Signs weren't checked, and many of the measured values were read from abstracts or from others' tables. Another 8 measured centres have no finished calculation.", "known_error": "In tests in HSE06 on a few centres, the largest coupling of the atom with the most spin changed by up to 7% in a cell twice as large (5 centres, in SiC, AlN, Si₃N₄ and HfO₂), by up to 3% with a higher cutoff and finer grids (9 centres), and by under 1% when relaxed further (10). In the first two of those tests, weaker couplings changed by up to 11% and 6%. All of those were at the Γ point. For five more centres in smaller cells of InGaZnO₄, In₂O₃ and ZnO, three of them at a mean-value point, the higher cutoff and finer grids changed none by over 4%. In narrower gaps the spin reaches further, and the errors are larger: for Se⁺ in Si, in PBEsol, 512 sites on a mesh changed the nearest Si's coupling by about 20%, and a weaker one by over a factor of two. Each PAW file was tested on a few small radicals or free ions, against all-electron X2C in PySCF in the same functional, with the coupling's operator by our own code. Each isotope below has VASP's error in a for the worst test with s-like spin, and for the worst with pure p or d spin, whose a comes from polarisation alone, where there was such a test. Those errors are percentages of the all-electron HSE06 value, and a positive one lies on the side away from zero. With p or d spin, much of r²SCAN's and PBEsol's difference from HSE06 in a is this error in the core's treatment, so b and the atoms' spins compare the functionals more fairly. The field gradients weren't tested in that way. Quadrupole couplings of B, Zn, Ga, Ge and In may be somewhat off. Searching 61 defects again, with three times the random moves, found a lower state at 7 of their 183 stable charges (4%).", "definitions": "Couplings are for H = S·A·I, with the state's whole spin S, and include the sign of the isotope's magnetic moment. The isotropic part a is the contact term. The axial part b is half of the dipolar principal value of largest size, so an axial tensor has a + 2b along its axis and a − b across it. At g = 2, 28.0 MHz splits a line by 1 mT. Vzz is the electric field gradient's principal value of largest size, and η is |Vxx − Vyy|/|Vzz|. In the methods other than HSE06, b and Vzz are from the principal values whose axes lie nearest to HSE06's. An atom's spin is the net spin, in electrons, of all the space that is nearer to it than to any other atom, so a vacancy's is shared among its neighbours. The parts by angular momentum are those within its PAW sphere, which misses much of a diffuse orbital and can take in some of a neighbour's. Places are in Å from the defect's middle. They and the axes are in the Cartesian frame of the primitive cell below. A small v is a vacancy.", "notes": ["In the search this charge was never the lowest, at any Fermi level in the gap, so it would be seen only out of equilibrium, as after light or irradiation."], "structure_in_HSE06": {"in_words": "One O lies between the sites, with 2 Ge at 1.77 to 1.93 Å and 1 Y at 2.37 Å. One O lies between the sites, with 1 Ge at 1.73 Å and 2 Y at 2.24 to 2.28 Å. One Y lies between the sites, with 7 O at 2.09 to 3.01 Å. One Y lies 0.80 Å from a 4-fold site of Ge, with 6 O at 2.10 to 2.91 Å. A 4-fold site of Ge is empty, 2.97 Å from the O, 1.40 Å from the O and 1.43 Å from the Y. A 2-fold site of O is empty, 1.28 Å from the O, 1.50 Å from the O and 1.44 Å from the Y. A 2-fold site of O is empty, 3.93 Å from the O, 1.40 Å from the O and 3.10 Å from the Y. Of the host's other atoms, these have drawn apart: Ge–O from 1.74 to 2.81 Å. A host's atom between the sites, with an empty site beside it, has sometimes just swung aside, with its bonds whole.", "atoms_as_element_x_y_z_spin": ["O -1.17 2.14 -0.13 0.05", "O -0.11 -0.10 0.66 0.00", "Y 0.42 0.83 -1.30 0.00", "Y 0.99 -2.08 0.87 0.00", "Ge -1.16 1.12 1.31 0.00", "O 1.98 -0.56 -0.95 0.00", "O -0.60 -0.74 -2.25 0.00", "Ge -2.28 3.68 -0.52 -0.01", "O 2.22 -3.18 -0.42 0.00", "O 2.00 -2.32 2.74 0.00", "O -0.11 -3.79 1.63 0.00", "O -0.55 2.10 -3.07 0.00", "O -3.21 2.98 0.86 0.90"]}, "spin_on_all_atoms_by_element": {"HSE06": {"Ge": -0.02, "O": 1.02, "Y": 0.0}, "DD-PBE0": {"Ge": -0.02, "O": 1.02, "Y": 0.0}, "r²SCAN": {"Ge": -0.02, "O": 1.02, "Y": 0.0}, "PBEsol": {"Ge": -0.02, "O": 1.01, "Y": 0.0}}, "isotopes": {"¹⁷O": {"I": "5/2", "γ/2π_MHz/T": -5.774, "Q_barn": -0.0256, "natural_abundance_percent": 0.038, "tests_on_radicals": {"with s-like spin": {"all_electron_a_in_HSE06_MHz": -275, "VASP's_error_percent": {"HSE06": 3, "r²SCAN": 15, "PBEsol": 6}}, "with pure p spin": {"all_electron_a_in_HSE06_MHz": -58.8, "VASP's_error_percent": {"HSE06": 5, "r²SCAN": 69, "PBEsol": 19}}, "VASP's_error_in_b_in_HSE06_percent": 2}}, "⁸⁹Y": {"I": "1/2", "γ/2π_MHz/T": -2.095, "natural_abundance_percent": 100.0, "tests_on_radicals": {"with pure d spin": "none", "with s-like spin": {"all_electron_a_in_HSE06_MHz": -782, "VASP's_error_percent": {"HSE06": 3, "r²SCAN": 4, "PBEsol": 3}}, "VASP's_error_in_b_in_HSE06_percent": 8}}, "⁷³Ge": {"I": "9/2", "γ/2π_MHz/T": -1.49, "Q_barn": -0.19, "natural_abundance_percent": 7.73, "tests_on_radicals": {"with s-like spin": {"all_electron_a_in_HSE06_MHz": -209, "VASP's_error_percent": {"HSE06": -3, "r²SCAN": -4, "PBEsol": 0}}, "with pure p spin": {"all_electron_a_in_HSE06_MHz": -60.2, "VASP's_error_percent": {"HSE06": -12, "r²SCAN": -18, "PBEsol": 1}}, "VASP's_error_in_b_in_HSE06_percent": -1}}}, "about_the_shells": "No symmetry was imposed on the runs. The approximate point group has those of the crystal's operations that keep the nearby atoms within 0.07 Å (0.2 Å in a flexible network, if its bonds match), and the main spins and their couplings within 15%, in HSE06 or on a mesh if one was run. Spins and tensors are averaged over it, since the supercell and its k-point often have less symmetry than the defect. Where they split like nuclei by more than that, the group found is too low. A shell is the nuclei of one element that lie about as far from the defect's middle and whose principal values match within about 5% of the largest, by symmetry or by chance. Its values are their mean, and its place, neighbours and axis are those of one of them. Only the defect's own atoms, those with the most spin and the most strongly coupled are given, and none that lies nearly as close to the defect's image in the next cell. The values are for one frozen structure, whose spin can be gathered on fewer atoms than ESR finds. A real centre that hops or tunnels between like distortions shows their average, and one on another of the host's sites may differ.", "approximate_point_group": "C1", "shells": [{"nucleus": "¹⁷O", "count": 1, "role": "the defect's own", "place_Å": "-1.17 2.14 -0.13", "from_the_nearest_atom_with_the_most_spin_Å": 2.42, "neighbours": "2 Ge at 1.77 to 1.93 Å and 1 Y at 2.37 Å", "spin_on_each_atom": {"HSE06": 0.051, "DD-PBE0": 0.046, "r²SCAN": 0.06, "PBEsol": 0.076}, "spin_in_its_sphere_in_HSE06": {"s": 0.001, "p": 0.046}, "isotropic_a_MHz": {"HSE06": -8.29, "DD-PBE0": -9.62, "r²SCAN": -10.1, "PBEsol": -3.57}, "core's_part_of_a_in_HSE06_MHz": 7.74, "axial_b_MHz": {"HSE06": -9.98, "DD-PBE0": -9.13, "r²SCAN": -11.4, "PBEsol": -13.3}, "principal_values_in_HSE06_MHz": [-28.2, 1.85, 1.51], "axis_of_b_in_HSE06": "0.89 -0.10 -0.44", "quadrupole_coupling_eQVzz/h_MHz": {"HSE06": -5.83, "DD-PBE0": -5.9, "r²SCAN": -5.59, "PBEsol": -5.43}, "η_in_HSE06": 0.93}, {"nucleus": "⁸⁹Y", "count": 1, "role": "the defect's own", "place_Å": "0.42 0.83 -1.30", "from_the_nearest_atom_with_the_most_spin_Å": 4.74, "neighbours": "7 O at 2.09 to 3.01 Å", "spin_on_each_atom": {"HSE06": 0.002, "DD-PBE0": 0.002, "r²SCAN": 0.002, "PBEsol": 0.003}, "spin_in_its_sphere_in_HSE06": {"p": 0.002, "d": 0.002}, "isotropic_a_MHz": {"HSE06": -1.61, "DD-PBE0": -1.47, "r²SCAN": -2.17, "PBEsol": -1.98}, "axial_b_MHz": {"HSE06": -0.41, "DD-PBE0": -0.36, "r²SCAN": -0.53, "PBEsol": -0.71}, "principal_values_in_HSE06_MHz": [-2.43, -1.21, -1.19], "axis_of_b_in_HSE06": "-0.59 0.68 0.43"}, {"nucleus": "⁸⁹Y", "count": 1, "role": "the defect's own", "place_Å": "0.99 -2.08 0.87", "from_the_nearest_atom_with_the_most_spin_Å": 6.58, "neighbours": "6 O at 2.10 to 2.91 Å", "spin_on_each_atom": {"HSE06": 0.0, "DD-PBE0": 0.0, "r²SCAN": 0.0, "PBEsol": 0.0}, "isotropic_a_MHz": {"HSE06": 0.03, "DD-PBE0": 0.02, "r²SCAN": 0.02, "PBEsol": 0.02}, "axial_b_MHz": {"HSE06": -0.01, "DD-PBE0": -0.01, "r²SCAN": -0.01, "PBEsol": -0.01}, "principal_values_in_HSE06_MHz": [0.05, 0.03, 0.01]}, {"nucleus": "¹⁷O", "count": 1, "role": "the one with the most spin in HSE06", "place_Å": "-3.21 2.98 0.86", "neighbours": "1 Ge at 1.81 Å", "spin_on_each_atom": {"HSE06": 0.895, "DD-PBE0": 0.913, "r²SCAN": 0.867, "PBEsol": 0.798}, "spin_in_its_sphere_in_HSE06": {"s": 0.011, "p": 0.719}, "isotropic_a_MHz": {"HSE06": -38.7, "DD-PBE0": -44.9, "r²SCAN": -93.3, "PBEsol": -23.5}, "core's_part_of_a_in_HSE06_MHz": 114, "axial_b_MHz": {"HSE06": -133, "DD-PBE0": -135, "r²SCAN": -130, "PBEsol": -118}, "principal_values_in_HSE06_MHz": [-305, 95.8, 93.2], "axis_of_b_in_HSE06": "-0.47 0.87 0.12", "quadrupole_coupling_eQVzz/h_MHz": {"HSE06": -14.2, "DD-PBE0": -14.6, "r²SCAN": -13.6, "PBEsol": -12.1}, "η_in_HSE06": 0.67}, {"nucleus": "⁷³Ge", "count": 1, "place_Å": "-2.28 3.68 -0.52", "from_the_nearest_atom_with_the_most_spin_Å": 1.81, "neighbours": "5 O at 1.78 to 1.93 Å", "spin_on_each_atom": {"HSE06": -0.015, "DD-PBE0": -0.015, "r²SCAN": -0.016, "PBEsol": -0.014}, "spin_in_its_sphere_in_HSE06": {"s": -0.007, "p": -0.014}, "isotropic_a_MHz": {"HSE06": 23.7, "DD-PBE0": 24.1, "r²SCAN": 22.7, "PBEsol": 24.1}, "axial_b_MHz": {"HSE06": 0.33, "DD-PBE0": 0.37, "r²SCAN": 0.35, "PBEsol": 0.3}, "principal_values_in_HSE06_MHz": [24.4, 23.7, 23.1], "axis_of_b_in_HSE06": "-0.25 -0.37 0.89", "quadrupole_coupling_eQVzz/h_MHz": {"HSE06": 34.1, "DD-PBE0": 34.3, "r²SCAN": 33.0, "PBEsol": 34.1}, "η_in_HSE06": 0.71}, {"nucleus": "¹⁷O", "count": 1, "place_Å": "-4.97 4.67 1.91", "from_the_nearest_atom_with_the_most_spin_Å": 2.65, "neighbours": "2 Ge at 1.74 to 1.75 Å", "spin_on_each_atom": {"HSE06": 0.031, "DD-PBE0": 0.027, "r²SCAN": 0.039, "PBEsol": 0.053}, "spin_in_its_sphere_in_HSE06": {"p": 0.028}, "isotropic_a_MHz": {"HSE06": -1.77, "DD-PBE0": -2.49, "r²SCAN": -3.32, "PBEsol": -0.06}, "core's_part_of_a_in_HSE06_MHz": 4.83, "axial_b_MHz": {"HSE06": -6.18, "DD-PBE0": -5.58, "r²SCAN": -7.51, "PBEsol": -9.24}, "principal_values_in_HSE06_MHz": [-14.1, 4.51, 4.3], "axis_of_b_in_HSE06": "-0.61 0.67 0.42", "quadrupole_coupling_eQVzz/h_MHz": {"HSE06": -7.68, "DD-PBE0": -7.74, "r²SCAN": -7.39, "PBEsol": -7.31}, "η_in_HSE06": 0.58}, {"nucleus": "¹⁷O", "count": 1, "place_Å": "-2.88 5.31 -0.06", "from_the_nearest_atom_with_the_most_spin_Å": 2.53, "neighbours": "2 Ge at 1.73 to 1.80 Å", "spin_on_each_atom": {"HSE06": 0.044, "DD-PBE0": 0.038, "r²SCAN": 0.054, "PBEsol": 0.076}, "spin_in_its_sphere_in_HSE06": {"p": 0.041}, "isotropic_a_MHz": {"HSE06": 4.34, "DD-PBE0": 3.31, "r²SCAN": 2.0, "PBEsol": 5.45}, "core's_part_of_a_in_HSE06_MHz": 7.08, "axial_b_MHz": {"HSE06": -8.84, "DD-PBE0": -7.9, "r²SCAN": -10.3, "PBEsol": -13.1}, "principal_values_in_HSE06_MHz": [13.4, -13.3, 13.0], "axis_of_b_in_HSE06": "0.26 0.86 -0.44", "quadrupole_coupling_eQVzz/h_MHz": {"HSE06": -7.4, "DD-PBE0": -7.48, "r²SCAN": -7.08, "PBEsol": -6.93}, "η_in_HSE06": 0.57}, {"nucleus": "⁷³Ge", "count": 1, "place_Å": "-1.16 1.12 1.31", "from_the_nearest_atom_with_the_most_spin_Å": 2.81, "neighbours": "4 O at 1.73 to 1.77 Å", "spin_on_each_atom": {"HSE06": -0.003, "DD-PBE0": -0.003, "r²SCAN": -0.004, "PBEsol": -0.002}, "spin_in_its_sphere_in_HSE06": {"s": -0.001, "p": -0.002}, "isotropic_a_MHz": {"HSE06": 2.52, "DD-PBE0": 2.65, "r²SCAN": 2.29, "PBEsol": 1.73}, "axial_b_MHz": {"HSE06": 0.11, "DD-PBE0": 0.12, "r²SCAN": 0.12, "PBEsol": 0.05}, "principal_values_in_HSE06_MHz": [2.73, 2.45, 2.37], "axis_of_b_in_HSE06": "-0.43 0.67 -0.60", "quadrupole_coupling_eQVzz/h_MHz": {"HSE06": -24.5, "DD-PBE0": -24.8, "r²SCAN": -24.0, "PBEsol": -24.0}, "η_in_HSE06": 0.52}], "agreement_between_methods": {"about": "Each is against HSE06. The overlap is 1 − Σ|s − s′|/Σ(|s| + |s′|) over all atoms, and is 1 where their spins are the same. The counts and the mean are over the shells above that have a principal value of 5 MHz or more in HSE06, and the mean is of the changes' sizes, in the principal value whose axis lies nearest to that of HSE06's largest.", "DD-PBE0": {"overlap_of_the_atoms'_spins": 0.98, "shells_with_the_same_sign_of_a": "5 of 5", "same_strongest_shell": true, "mean_change_in_the_largest_principal_value_percent": 5}, "r²SCAN": {"overlap_of_the_atoms'_spins": 0.97, "shells_with_the_same_sign_of_a": "5 of 5", "same_strongest_shell": true, "mean_change_in_the_largest_principal_value_percent": 15}, "PBEsol": {"overlap_of_the_atoms'_spins": 0.91, "shells_with_the_same_sign_of_a": "5 of 5", "same_strongest_shell": true, "mean_change_in_the_largest_principal_value_percent": 19}}, "host_crystal": {"space_group": "P3_121", "primitive_cell_Å": ["4.9873 0.0000 0.0000", "-2.4936 4.3191 0.0000", "0.0000 0.0000 5.6746"], "supercell_matrix": [[0, 1, -2], [2, -1, 0], [-3, -2, 0]], "nearest_image_Å": 12.4}, "run_times": ["a rough start in PBEsol or PBEsol+U, an HSE06 relaxation, and the couplings in HSE06 and then in the three other methods, in VASP (126 atoms): 5,458 s on 16 vCPUs (Intel Xeon)."]}